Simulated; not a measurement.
{"title": "A matched pair for the selective deposition of Si: SiH₂Cl₂, with no inhibitor, on Cl-terminated SiGe and on Al₂O₃", "precursor": "SiH₂Cl₂ [dichlorosilane]", "series": ["Selective deposition: SiH₂Cl₂ [dichlorosilane], with no inhibitor, on two surfaces. The first is each member in turn, and the second is amorphous Al₂O₃ with 7.2 OH per nm²"], "method": "Plane-wave PAW DFT, on periodic slabs. Learned potentials quenched any glass and proposed the poses and paths, and r²SCAN+rVV10 refined the lowest, so it gives the structures, bond lengths and charges. The other functionals' energies are single points on those structures, with hybrids only where the slab has a gap. A lower pose or path may exist, and only a few sorts of first reaction were searched.", "known_errors": "Such calculations failed our test of whether they predict a measured selectivity. A kinetic rule, which we fixed beforehand, turned their energies into a call of growth on one surface, on the other, or with no selectivity. It was right for 22 of 50 published cases (44%), where always saying “no selectivity” is right for 25. Of the 25 selective cases it got 6 and had 3 backwards, and it called 9 of the other 25 selective. Where all the functionals agreed it was right for 19 of 38. On 24 further cases it got 11, as does that same guess. This tests the slabs, the energies and that rule together, and says nothing of any one energy's accuracy. The simpler comparisons of rates that are given here weren't tested themselves, and neither they nor the methods' agreement should be read as a forecast of whether or where a film grows. Each surface is one small, ideal patch, which is taken to stay as it is. A rate is that of the most reactive site that was found, however scarce, so a face with few such sites can seem as reactive as one with many. Steps, grain boundaries, dirt, later reactions, the precursor's decomposition in the gas and the growth of nuclei are left out, so a ratio of first steps' rates isn't a film's selectivity. This method's transition states missed our check against measurements: r²SCAN+rVV10 put 18 of 19, mostly of small molecules on silicon and metals, lower against the gas than experiments do, and was off by 0.38 eV on average (76% of their mean size, or 3.7 decades in a rate at 250 °C), and rev-vdW-DF2 by 0.30 eV (59%). A second check judged r²SCAN+rVV10's mean errors by pass marks that we fixed beforehand. Its measurements are mostly of small molecules, and its desorptions mostly of weakly bound ones, near 200 K. The 55 free-energy barriers to desorption from metals were 22% off, mostly too high, which passes, but is no better than guessing one value for all (rev-vdW-DF2 was 30% off, mostly too low, and misses). Without Au and Ag r²SCAN+rVV10's error is 32%, which would miss. The 31 on bare oxides and graphite were 18% off, which passes (rev-vdW-DF2 was 29% off, and misses). The 20 prefactors of desorption were 1.5 decades off, mostly too high, which only just passes, but is no better than guessing one value for all. The 16 free-energy barriers to a first reaction on metals were 26% off, mostly too low, which misses (rev-vdW-DF2 was 26% off, mostly too low, and misses). The 14 free-energy barriers to a layer's decomposition on metals were 51% off, mostly too high, which misses, and is no better than guessing one value for all (rev-vdW-DF2 was 50% off, and misses). The worst was four times too high, in a perfect layer that left its fragments no free site, and 3 more layers gave no value. The 10 chances that a precursor reacts at a collision were 4.2 decades off, too high in 8, which misses, and is no better than guessing one value for all (rev-vdW-DF2 was 4.0 decades off, too high in 8, and misses). About half of those references are our estimates from the dose that saturates a face, whereas the calculation is for its best site. The 12 chances that H₂ or CH₄ reacts at a collision with a metal were 1.6 decades off, too high in 12, which passes (rev-vdW-DF2 was 1.0 decades off, too high in 10, and passes). The 43 full layers' densities were 27% off, which misses. On metals the outcome was right for 42 of 43 molecules that react on heating, and 18 of 27 that leave whole, which misses. Another 5 of its slowest cases hadn't ended. No rate was checked for a precursor of Mo, Ru or Hf, on a native oxide, or for any precursor on a layer. The Al₂O₃ slab isn't in its lowest form. The values here count from the slab as it was prepared, unless they say otherwise.", "definitions": "Energies are electronic ones, in eV, with no zero-point term. A binding energy, a top and a reaction energy count from the surface and the molecule apart, and are negative where they lie lower. A reaction's top is its highest saddle, or what stands in for one, and its products may lie higher still. Its barrier is that top above the whole molecule's bound state, as it's given. No barrier was searched between that state and the gas or a path's start, so the desorption barrier is taken as the binding's size. A reaction's values are those of the site where its path was followed, and its product may lie lower at another. A table of the fastest reaction's rates takes each method's own fastest at each temperature. A star marks what is bound to the surface, and ·H a molecule or ligand that has taken up a hydrogen.", "rates": {"about": "Rates are by transition-state theory, from each named method's energies on r²SCAN+rVV10's structures, with a value for each temperature. The spread is the range of the methods' logarithms. rev-vdW-DF2 and optB88-vdW are close kin, so their agreement shows little. Gases are ideal, with their translation, rigid rotation, symmetry number and spin. Calculated vibrations are r²SCAN+rVV10's harmonic ones, of the whole molecule and of the surface's light atoms that it engages. A small imaginary one counts as real, and any under 50 cm⁻¹ is raised to that. Estimated vibrations come from a rule of ours, which turns a gas's rigid motions into soft vibrations and is fitted to calculated ones, so their prefactors are only typical ones. On 919 calculated states, most of them outside that fit, it misses the free energy's thermal part by 12% on average (about 13-fold in a rate at 280 °C), and by far more with bulky ligands, so it's shifted to match a like calculated state where there is one. Every site is taken to cover 0.2 nm², to match the calculated one, to ignore its neighbours and to trap each molecule that strikes it while it's empty. Desorption follows from that by detailed balance. “At once” marks a constant over kT/h, about 10¹³ s⁻¹, where this theory fails and no spread is given. A reaction's rate is how fast an unreacted site is converted for good, if that were its only reaction. A product can fall back until its by-product leaves, or until a further step uses it up, which is assumed to take a second. Only the time that a site spends unreacted is counted, so a rate can exceed that step's. The rate includes the wait for a molecule, so it can't exceed the collisions, and methods that all reach that limit may still differ on the barrier. Tunnelling, other conformers and a weakly bound molecule's free gliding are left out, so the spread isn't the whole error. These are single steps on an ideal face, and not rates of growth.", "celsius": [400, 500, 600], "pressures_Pa": {"precursor": 10}}, "surfaces": {"Cl-terminated SiGe": {"is": "Si₀.₅Ge₀.₅(100)-(2×1), with one Cl on each dimer atom", "note": "The alloy is one random arrangement, with each layer half Ge and every dimer Si–Ge, whereas Ge gathers at a real face.", "slab's_band_edges_from_the_vacuum_eV": {"r²SCAN+rVV10": {"highest_filled": -6.31, "lowest_empty": -4.83}, "HSE06-D3(BJ)": {"highest_filled": -6.61, "lowest_empty": -4.71}}}, "Al₂O₃": {"is": "amorphous Al₂O₃ with 7.2 OH per nm²", "note": "This is one patch of 1.1 nm² of one glass, whose sites differ from each other and from other patches'.", "slab's_band_edges_from_the_vacuum_eV": {"r²SCAN+rVV10": {"highest_filled": -6.72, "lowest_empty": -2.14}, "HSE06-D3(BJ)": {"highest_filled": -7.6, "lowest_empty": -1.92}}}}, "precursor_on_the_clean_surfaces": {"Cl-terminated SiGe": {"cell": "1.22 nm², 80 atoms before the gas, 2×2 k-points and 510 eV", "whole_molecule": {"held_by": "no bond or hydrogen bond, going by distances", "shortest_distances_Å": {"its Si to the face's Cl": 3.67}, "binding_energy_eV": {"r²SCAN+rVV10": -0.25, "rev-vdW-DF2": -0.22, "optB88-vdW": -0.33, "HSE06-D3(BJ)": -0.31, "ωB97M-V": -0.28, "spread": "0.11 eV (44%)"}, "vibrations": "calculated", "desorption": {"log10_rate_constant_per_second": {"r²SCAN+rVV10": ["at once", "at once", "at once"], "rev-vdW-DF2": ["at once", "at once", "at once"], "optB88-vdW": ["at once", "at once", "at once"], "HSE06-D3(BJ)": ["at once", "at once", "at once"], "ωB97M-V": ["at once", "at once", "at once"]}}}, "fastest_reaction_by_r²SCAN+rVV10_at_500_C": {"equation": "Cl* + SiH₂Cl₂ → H* + SiHCl₃", "sort": "a swap of its H for the face's Cl", "lengths_at_its_top_Å": {"Si–H, parting": 1.6, "Si–Cl, forming": 2.63, "H–Ge, forming": 1.76}, "barrier_eV": {"r²SCAN+rVV10": 1.38, "rev-vdW-DF2": 1.27, "optB88-vdW": 1.29, "HSE06-D3(BJ)": 1.33, "ωB97M-V": 1.4, "spread": "0.13 eV (9%)"}, "top_eV": {"r²SCAN+rVV10": 1.13, "rev-vdW-DF2": 1.04, "optB88-vdW": 0.95, "HSE06-D3(BJ)": 1.02, "ωB97M-V": 1.12, "spread": "0.18 eV (16%)"}, "reaction_energy_with_the_by_product_in_the_gas_eV": {"r²SCAN+rVV10": -0.32, "rev-vdW-DF2": -0.25, "optB88-vdW": -0.2, "HSE06-D3(BJ)": -0.25, "ωB97M-V": -0.33, "spread": "0.13 eV (41%)"}, "desorption_barrier_of_the_by_product_eV": {"r²SCAN+rVV10": 0.3, "rev-vdW-DF2": 0.28, "optB88-vdW": 0.43, "HSE06-D3(BJ)": 0.42, "ωB97M-V": 0.36, "spread": "0.15 eV (50%)"}, "vibrations": "calculated", "log10_prefactor_per_second_at_500_C": 11.4}, "log10_rate_of_the_fastest_reaction_per_site_per_second": {"r²SCAN+rVV10": [-8.8, -7.6, -6.7], "rev-vdW-DF2": [-8.1, -7.0, -6.2], "optB88-vdW": [-7.5, -6.5, -5.7], "HSE06-D3(BJ)": [-8.0, -6.9, -6.1], "ωB97M-V": [-8.8, -7.6, -6.7], "spread": [1.3, 1.1, 1.0]}, "other_reactions": [{"equation": "SiH₂Cl₂ → SiH₂Cl* + Cl*, opening one of the face's Si–Ge bonds", "r²SCAN+rVV10": {"top_eV": 2.15, "reaction_energy_eV": 1.27}, "notes_on_the_results": {"doubts": ["At 500 °C its product mostly falls back.", "A path with a saddle 0.20 eV lower was passed over, for its poorer product or its other stages."]}}]}, "Al₂O₃": {"cell": "1.11 nm², 111 atoms before the gas, 1×1 k-points and 540 eV", "doubts": ["Some of these results are doubtful; see the notes after them."], "whole_molecule": {"held_by": "1 bond between its Si and the face's O and 1 hydrogen bond between its Cl and the face's H", "shortest_distances_Å": {"its Si to the face's O": 1.87, "its Cl to the face's H": 2.15}, "its_most_stretched_bond": "Si–Cl, by 13%", "bader_charge_of_the_bound_molecule_e": 0.02, "binding_energy_eV": {"r²SCAN+rVV10": -1.11, "rev-vdW-DF2": -0.94, "optB88-vdW": -1.08, "HSE06-D3(BJ)": -1.24, "ωB97M-V": -1.15, "spread": "0.30 eV (27%)"}, "vibrations": "calculated", "desorption": {"log10_prefactor_per_second_at_500_C": 17.1, "log10_rate_constant_per_second": {"r²SCAN+rVV10": [10.2, 11.1, 11.8], "rev-vdW-DF2": [11.5, 12.2, 12.8], "optB88-vdW": [10.5, 11.4, 12.0], "HSE06-D3(BJ)": [9.3, 10.3, 11.1], "ωB97M-V": [10.0, 10.9, 11.6], "spread": [2.2, 1.9, 1.7]}}}, "fastest_reaction_by_r²SCAN+rVV10_at_500_C": {"equation": "O–H* + SiH₂Cl₂ → O–SiH₂Cl* + HCl", "doubts": ["Some of these results are doubtful; see the notes after them."], "sort": "exchange of its Cl with the face's O–H", "lengths_at_its_top_Å": {"O–H, parting": 0.98, "Si–Cl, parting": 2.28, "H–Cl, forming": 2.23, "Si–O, forming": 1.77}, "barrier_eV": {"r²SCAN+rVV10": 0.46, "rev-vdW-DF2": 0.47, "optB88-vdW": 0.47, "HSE06-D3(BJ)": 0.46, "ωB97M-V": 0.47, "spread": "0.01 eV (2%)"}, "top_eV": {"r²SCAN+rVV10": -0.65, "rev-vdW-DF2": -0.47, "optB88-vdW": -0.61, "HSE06-D3(BJ)": -0.78, "ωB97M-V": -0.68, "spread": "0.31 eV (48%)"}, "reaction_energy_with_the_by_product_in_the_gas_eV": {"r²SCAN+rVV10": -0.76, "rev-vdW-DF2": -0.67, "optB88-vdW": -0.77, "HSE06-D3(BJ)": -0.82, "ωB97M-V": -0.79, "spread": "0.15 eV (20%)"}, "desorption_barrier_of_the_by_product_eV": {"r²SCAN+rVV10": 0.47, "rev-vdW-DF2": 0.43, "optB88-vdW": 0.5, "HSE06-D3(BJ)": 0.48, "ωB97M-V": 0.45, "spread": "0.07 eV (15%)"}, "vibrations": "calculated", "log10_prefactor_per_second_at_500_C": 12.4, "notes_on_the_results": {"doubts": ["An approximate top stands in for its transition state, so its rate is rough.", "Its saddle is DFT's version of a proposed path's top, and wasn't joined to the reactants and the product, so a higher one may lie on the way."]}}, "log10_rate_of_the_fastest_reaction_per_site_per_second": {"r²SCAN+rVV10": [2.9, 2.5, 2.1], "rev-vdW-DF2": [1.6, 1.3, 1.1], "optB88-vdW": [2.6, 2.2, 1.9], "HSE06-D3(BJ)": [3.8, 3.3, 2.9], "ωB97M-V": [3.1, 2.7, 2.3], "spread": [2.2, 2.0, 1.8]}, "other_reactions": [{"equation": "SiH₂Cl₂ → SiH₂Cl* + Cl*, with one of the face's OH pulled off it and onto the Si, so that the unit has no bond to the face", "doubts": ["Some of these results are doubtful; see the notes after them."], "r²SCAN+rVV10": {"top_eV": -0.6, "reaction_energy_eV": -0.98}, "notes_on_the_results": {"doubts": ["At 500 °C its product mostly falls back.", "Its product is a neutral SiH₃OCl with no bond to the face, which could desorb. That wasn't calculated, so its rate isn't that of anything's staying, and leaves out any escape before that product falls back."]}}], "notes_on_the_results": {"doubts": ["One of the face's protons moved to, or well towards, another atom under the bound molecule. The binding includes that, and no barrier to it was searched for."]}}}, "comparison": {"about": "These are calculated steps on ideal slabs, and no forecast of whether or where a film grows, even where the methods agree. A rule that we built on such steps called 22 of 50 published cases of selective deposition rightly (44%), where always saying “no selectivity” gets 25. What follows comes from the same states as the rates above. The precursor's uptake is how often an empty site gains it for at least a second. Where the bound molecule stays that long, every collision is assumed to count, less any that a calculated saddle before that state turns back. Otherwise it's the collisions times the chance of its likeliest reaction that leaves its central atom there. It has a range where a product can fall back or carry that atom off, or where the whole molecule, if it ignored its neighbours, would fill most sites but leaves within a second, as the further step that uses that state up takes a second or no time. Where r²SCAN+rVV10 has a by-product leave within that second, its calculated exit is the further step, and gives no range.", "log10_of_the_precursor's_uptake_on_Cl-terminated SiGe_over_that_on_Al₂O₃": {"r²SCAN+rVV10": ["-25.6 to -11.7", "-23.9 to -10.1", "-22.6 to -8.8"], "rev-vdW-DF2": ["-23.4 to -9.7", "-22.0 to -8.3", "-20.9 to -7.3"], "optB88-vdW": ["-23.6 to -10.1", "-22.1 to -8.7", "-21.0 to -7.6"], "HSE06-D3(BJ)": ["-25.6 to -11.8", "-24.0 to -10.2", "-22.7 to -8.9"], "ωB97M-V": ["-24.8 to -11.9", "-23.2 to -10.2", "-22.0 to -8.9"], "spread": [2.2, 2.0, 1.8]}, "at_500_C": "By r²SCAN+rVV10, on Cl-terminated SiGe the precursor is taken up by reacting (SiH₂Cl₂ → SiH₂Cl* + Cl*, opening one of the face's Si–Ge bonds), at under 10^-10 s⁻¹, or at about 10^-8 s⁻¹ if the product of another path (Cl* + SiH₂Cl₂ → H* + SiHCl₃), which can fall back or desorb, is used up at once. On Cl-terminated SiGe that reaction may have an easier way than the one that is given, so the rate may be too low. On Al₂O₃ the precursor is taken up by reacting (O–H* + SiH₂Cl₂ → O–SiH₂Cl* + HCl), at very roughly 10^2 s⁻¹. On Al₂O₃ the top is approximate, so the rate is rough. On Al₂O₃ part of that reaction's way has no calculated top, so the rate may be too high. Its calculated uptake is at least tenfold faster on Al₂O₃ by all 5 methods."}, "run_times": {"about": "Measured hours of all the calculations that this pair draws on, most of which other records share. A card is a GPU.", "programs": ["dft", "dft", "PET-MAD-S 1.6.0", "simple-dftd3 1.7"], "r²SCAN+rVV10": {"core_hours": 144.57}, "rev-vdW-DF2": {"core_hours": 10.24}, "optB88-vdW": {"core_hours": 9.09}, "HSE06-D3(BJ)": {"core_hours": 48.46}, "ωB97M-V": {"core_hours": 178.52, "card_hours": 0.01}, "searches, and other runs": {"core_hours": 135.21, "card_hours": 0.15}}}